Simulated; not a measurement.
{"formula": "YZrSb", "space_group": "I4/mmm", "property": "a calculation that gave no result", "of": {"calculation": "small strains"}, "method": {"name": "small strains, for the crystal as relaxed in r²SCAN+rVV10", "program": "The DFT code for the ground state"}, "notes": ["The remaining notes are on the crystal's structure and ground state.", "A real form can lie above another if it is made at high pressure or temperature. DFT can also misrank two forms, as r²SCAN puts rutile above anatase, and hcp Co above bcc."], "caution": "The crystal's structure or ground state is in some doubt; see the notes after the results.", "structure": {"cell": {"a": 4.261, "c": 16.619}, "sites": [["Y", "4e", 0, 0, 0.177], ["Zr", "4c", 0, 0.5, 0], ["Sb", "4e", 0, 0, 0.3676]], "relaxed_in": "r²SCAN+rVV10", "starting_structure": "a calculated one from the Materials Project"}, "ground_state": {"method": "r²SCAN+rVV10", "program": "dft", "energy_above_hull_meV_per_atom": 14, "magnetic_order": "ferromagnetic", "kind_of_order_is_decided_in_this_method": false}, "notes_on_the_results": {"notes": ["A strained cell's electrons did not reach self-consistency.", "The remaining notes are on the crystal's structure and ground state.", "The crystal lies 14 meV per atom above another structure of this formula, one from OQMD in space group P4/nmm.", "The magnetic order is undecided, since the lowest states are too close to rank with confidence. DFT often gives a metal weak moments that the real one lacks, so this one's may not be real."]}, "run_times": {"this_calculation": ["r²SCAN+rVV10 relaxation in a fixed cell for the elastic constants, 3 runs (6 atoms, 16×16×16 k-mesh, spin-polarised): from 6.0 min (5 steps) to 8.9 min (4 steps) on 16 vCPUs (AMD EPYC), summing to 24 min.", "r²SCAN+rVV10 relaxation in a fixed cell for the elastic constants, with its SCF unconverged, 4 runs (6 atoms, 16×16×16 k-mesh, spin-polarised): 3.7 to 9.4 min each on 16 vCPUs (AMD EPYC), summing to 24 min.", "Together these used 13 vCPU-hours."]}}